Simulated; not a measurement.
{"formula": "Ba2SrZr2O7", "space_group": "I4/mmm", "property": "orbital make-up of the electronic states", "method": {"name": "r²SCAN, with Löwdin's projections of the states", "program": "our DFT code", "known_error": "In our tests on 61 crystals, our DFT code and VASP agreed within 0.05 eV on a centre and 1 point on a share nine times in ten, but another choice of orbitals often changes a share by 10 to 60% of itself, and typically moves a centre by 0.1 eV, or by 0.3 for an early metal's d and 0.7 for a metal's p."}, "notes": ["Our DFT code projects the states on free atoms' orbitals, made orthogonal by Löwdin's method, and our own script averages over energy, so counts and shares are approximate.", "A shell's centre is the mean energy of the middle 80% of its filled states, over all its element's atoms, and its marks are the means around their 10% and 90% points. Its count includes its share of the bonds, so a formally empty shell has one too.", "What a shell has below the lowest energy that is counted, as in the 2s bands of N, O and F, is left out, so its count can be short.", "Energies are from the valence-band top, and states are counted down to −12 eV, or −17 for Ba 5p. A shell may have gaps between its marks, so its centre is a mean and needn't be a level. Weight in a distant band can pull a mark far out, and the centre too.", "The shares of the highest filled and the lowest empty state are means over any states that are degenerate with them. Those within 0.3 eV can differ, since a flatter band nearby can outweigh that state.", "The rest of the states lies in shells that aren't named, such as most elements' outer s, or in no orbital, as between the atoms. Most metals' empty p shells aren't projected on, so their neighbours' counts and shares take in part of that weight.", "The empty d shells of Ba and Sr are projected on for the shares, and not for the counts.", "The d shells of Ba and Sr are wide enough to take in part of the neighbours' states, so their weight in the filled states can be too high.", "These states are calculated without spin–orbit coupling, which would split Ba 5p.", "The remaining notes are on the crystal's structure and ground state.", "The gap in r²SCAN is typically 20 to 30% too narrow, by our tests."], "structure": {"cell": {"a": 4.175, "c": 21.731}, "sites": [["Ba", "4e", 0, 0, 0.1855], ["Sr", "2a", 0, 0, 0], ["Zr", "4e", 0, 0, 0.4044], ["O", "2b", 0, 0, 0.5], ["O", "4e", 0, 0, 0.3072], ["O", "8g", 0, 0.5, 0.0933]], "relaxed_in": "r²SCAN", "starting_structure": "a calculated one from the Alexandria database"}, "values": {"filled_shells": {"Ba 5p": {"electrons_per_atom": 5.9, "centre_eV": -10.69, "lower_mark_eV": -11.0, "upper_mark_eV": -10.0}, "Zr 4d": {"electrons_per_atom": 1.9, "centre_eV": -2.71, "lower_mark_eV": -3.7, "upper_mark_eV": -1.4}, "O 2p": {"electrons_per_atom": 5.1, "centre_eV": -1.53, "lower_mark_eV": -3.2, "upper_mark_eV": -0.3}}, "shares_within_0.3_eV_of_the_valence_band_top_percent": {"O 2p": 94, "Ba 5d": 2, "Sr 4d": 1, "the rest": 3}, "shares_within_0.3_eV_of_the_conduction_band_bottom_percent": {"Zr 4d": 79, "Ba 5d": 14, "Sr 4d": 4, "O 2p": 2, "the rest": 1}, "shares_of_the_highest_filled_state_percent": {"O 2p": 98, "Ba 5d": 1, "the rest": 1}, "shares_of_the_lowest_empty_state_percent": {"Zr 4d": 87, "Sr 4d": 6, "Ba 5d": 6, "the rest": 1}}, "ground_state": {"method": "r²SCAN", "program": "our DFT code", "energy_above_hull_meV_per_atom": 42, "magnetic_order": "none"}, "notes_on_the_results": {"notes": ["The highest energy at which Ba 5p holds most of the states is −10.32 eV, and the next band begins 6.35 eV above that."]}, "run_times": {"this_property": ["Our DFT code, r²SCAN single point with density of states, 2 runs (12 atoms, 6×6×6 k-mesh, 14×14×14 k-mesh for the density of states): 20 to 24 s each on 16 vCPUs (AMD EPYC).", "Of these, the runs added for the analysis of the shells (methods run: r²SCAN) used 6.4 vCPU-minutes.", "Of these, the runs added for the analysis of the band edges (methods run: r²SCAN) used 5.3 vCPU-minutes.", "A calculation may also rest on runs that weren't added for it."]}}